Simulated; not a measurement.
{"material": "P6/mmm TaB₂(10-11) on P6/mmm SrAg₅(10-10)", "family": "joints between two conductors", "design": {"substrate": "SrAg5", "film": "TaB2", "fit": 1}, "method": "One abrupt interface between two stoichiometric slabs in vacuum, at 0 K, with the film strained to the substrate. Indices are on the axes of each space group's standard setting. Each crystal was relaxed beforehand in r²SCAN+rVV10 in VASP. The learned potential PET-MAD ranked its faces and endings, and with D3 chose the arrangement, and but for magnetic metals and some other magnets set the film's thinning and inner displacements and each slab's far face, which DFT holds as they are. r²SCAN+rVV10 in our DFT code (PAW, 480 eV, dipole correction) relaxed up to 6 Å on each side of the interface, and the same atoms of each slab alone, for up to three pairs of endings. The values are those of the pair with the highest work of separation less the cost of its two cuts, which is the potential's less what the bare slabs gain in DFT.", "check_against_measurements": {"summary": "The works were compared with published values for 30 pairs. The 6 pairs of solid elements, whose values rest on estimated surface energies, were 0.27 J/m² off (root mean square), but the 24 of a metal on a carbide, nitride or boride, mostly measured as liquid drops and then raised by 28% (the median by which the solid metals' calculated surface energies exceed their liquids' measured surface tensions), were 1.3 J/m² too high on average, and their differences hardly beat predicting none (1.15 against 1.26 J/m²). The work functions of 41 faces, nearly all of elements, were 0.31 eV off, and 0.11 eV too low on average. Works between other compounds, and the distance, are unchecked. About a fifth of the library was added after this comparison: most of its magnets, ordered alloys and semimetals, every crystal of over 24 atoms, and those with Pr, Nd or a noble gas.", "properties": {"work of separation": {"bar": "missed, with an error in a change of 1.18 J/m², against a bar of 0.45 and 1.44 for predicting no change", "least_change_taken_as_resolved": "1.45 J/m²"}, "contact potential": {"bar": "missed, with an error in a change of 0.41 eV, against a bar of 0.30 and 0.82 for predicting no change", "least_change_taken_as_resolved": "0.45 eV"}}}, "warnings": ["Nothing tests how far the two crystals would react in time, or whether this interface could be grown. Other faces, endings or oxygen contents can give very different values."], "substrate": {"formula": "SrAg5", "space_group": "P6/mmm", "lattice_lengths_A": [5.697, 5.697, 4.548], "face": "(10-10)", "cells_in_the_ending": 1, "outer_planes_before_relaxing": "SrAg, Ag at 1.6 Å, Ag₂ at 2.5 Å", "on_the_relaxed_bare_face": "each element's outermost atom lies at a depth of 0.0 Å for Ag and 0.0 Å for Sr", "bare_work_function_eV": 3.1}, "film": {"formula": "TaB2", "space_group": "P6/mmm", "lattice_lengths_A": [3.082, 3.082, 3.31], "face": "(10-11)", "cells_in_the_ending": 1, "outer_planes_before_relaxing": "B, Ta at 0.3 Å, B at 0.7 Å, B at 2.1 Å", "on_the_relaxed_bare_face": "each element's outermost atom lies at a depth of 0.0 Å for B and 0.4 Å for Ta", "note": "The lattice lengths are the unstrained crystal's, and the bare levels the strained film's.", "bare_work_function_eV": 4.48}, "fit": "4 cells of TaB₂(10-11) on 2 of SrAg₅(10-10), with [2-1-1-3] along [0001], in 51.8 Å² and 108 atoms; the film is strained by +1.2% and −2.4% in the plane and +0.3% along its normal", "values": {"work_of_separation_J_per_m2": 1.84, "shortest_distance_across_A": 2.47, "contact_potential_eV": 1.38}, "standard_errors": {}, "definitions": {"work_of_separation_J_per_m2": "The energy to part the interface into two relaxed slabs, with the film still strained.", "shortest_distance_across_A": "The shortest distance between an atom of the substrate and one of the film.", "contact_potential_eV": "The film's work function less the substrate's, on the bare faces that join."}, "search": ["the learned potential PET-MAD, with D3's dispersion, relaxed 32 placings of 2 pairs of endings, and has a work of separation of 2.14 J/m² for this one", "SrAg₅ ends, before relaxing and in one cell of its face, in SrAg, Ag at 1.6 Å, Ag₂ at 2.5 Å", "TaB₂ ends, before relaxing and in one cell of its face, in B, Ta at 0.3 Å, B at 0.7 Å, B at 2.1 Å"], "other_endings": ["in the same DFT with SrAg₅ ending in Ag, Ag₂ at 0.8 Å, Ag at 1.6 Å, which ranks 0.16 J/m² behind: contact potential +0.32 eV and work of separation 1.69 J/m², with a bare work function of 4.17 eV for SrAg₅ and B–Ag nearest across (its joined cell's furthest atom, of Ag, moved 0.45 Å)"], "bonding": "shortest distance across 2.47 Å (B–Ag, the film's atom first); contacts within 1.17 times their covalent radii and 0.7 Å of both atoms' shortest: B–Ag 7.7 per nm² at 2.47–2.65 Å, B–Sr 11.6 per nm² at 2.70–3.16 Å, Ta–Ag 5.8 per nm² at 2.88–3.17 Å, Ta–Sr 3.9 per nm² at 3.34–3.37 Å", "structure": {"cell_A": [[4.548, 0.0, 0.0], [0.0, 11.394, 0.0], [0.0, 0.0, 40.32]], "symbols": "Ag Ag Ag Ag Sr Ag Ag Ag Ag Ag Sr Ag Ag Ag Ag Ag Sr Ag Ag Ag Ag Ag Sr Ag Ag Ag Ag Ag Sr Ag Ag Ag Ag Ag Sr Ag B Ta B B Ta B B Ta B B Ta B B Ta B B Ta B B Ta B B Ta B B Ta B B Ta B B Ta B B Ta B B Ta B B Ta B B Ta B B Ta B B Ta B B Ta B B Ta B B Ta B B Ta B B Ta B B Ta B B Ta B", "substrate_atoms": 36, "positions_from_the_learned_potential_A": [[4.54, 0.0, 7.1], [2.27, 1.39, 7.83], [2.27, 4.32, 7.83], [4.54, 2.85, 8.45], [4.54, 0.0, 10.21], [2.27, 2.85, 10.21], [0.0, 2.85, 11.83], [2.27, 4.27, 12.66], [2.27, 1.42, 12.66], [0.0, 5.7, 13.48], [0.0, 2.85, 15.12], [2.27, 0.0, 15.12], [0.02, 0.02, 16.69], [2.31, 1.43, 17.6], [2.24, 4.21, 17.57], [0.01, 2.8, 18.5], [0.4, 11.31, 19.85], [2.28, 2.76, 20.3], [4.54, 5.7, 7.1], [2.27, 7.08, 7.83], [2.27, 10.01, 7.83], [4.54, 8.55, 8.45], [4.54, 5.7, 10.21], [2.27, 8.55, 10.21], [0.0, 8.55, 11.83], [2.27, 9.97, 12.66], [2.27, 7.12, 12.66], [0.0, 11.39, 13.48], [0.0, 8.55, 15.12], [2.27, 5.7, 15.12], [4.54, 5.68, 16.72], [2.24, 7.12, 17.57], [2.31, 9.95, 17.52], [0.01, 8.51, 18.31], [4.05, 5.65, 19.87], [2.35, 8.75, 20.08], [0.58, 9.69, 33.22], [4.03, 0.3, 32.81], [1.76, 10.89, 32.96], [2.79, 10.52, 31.17], [0.52, 9.71, 30.82], [2.77, 8.9, 30.49], [0.44, 11.37, 29.1], [2.69, 10.57, 28.75], [0.4, 9.77, 28.41], [1.44, 9.39, 27.02], [0.29, 0.04, 26.67], [2.53, 10.64, 26.32], [3.6, 10.26, 24.94], [1.31, 9.46, 24.59], [0.17, 0.1, 24.23], [1.19, 11.12, 22.64], [3.46, 10.29, 22.62], [1.19, 9.48, 22.14], [1.72, 1.14, 33.22], [0.62, 3.15, 32.81], [2.9, 2.34, 32.96], [3.92, 1.98, 31.17], [1.66, 1.16, 30.82], [3.91, 0.36, 30.49], [1.58, 2.83, 29.1], [3.83, 2.02, 28.75], [1.53, 1.22, 28.41], [2.58, 0.85, 27.02], [1.42, 2.89, 26.67], [3.67, 2.09, 26.32], [0.19, 1.71, 24.93], [2.44, 0.91, 24.57], [1.31, 2.94, 24.25], [2.36, 2.57, 22.74], [0.09, 1.8, 22.6], [2.36, 0.94, 22.12], [2.86, 3.99, 33.22], [1.75, 6.0, 32.81], [4.03, 5.19, 32.96], [0.51, 4.83, 31.17], [2.79, 4.01, 30.82], [0.5, 3.21, 30.49], [2.71, 5.68, 29.1], [0.42, 4.87, 28.75], [2.67, 4.07, 28.41], [3.72, 3.69, 27.02], [2.56, 5.74, 26.68], [0.26, 4.93, 26.33], [1.33, 4.56, 24.95], [3.59, 3.76, 24.59], [2.46, 5.79, 24.28], [3.5, 5.43, 22.68], [1.24, 4.63, 22.64], [3.5, 3.8, 22.17], [3.99, 6.84, 33.22], [2.89, 8.85, 32.81], [0.62, 8.04, 32.96], [1.65, 7.67, 31.17], [3.93, 6.86, 30.82], [1.63, 6.05, 30.49], [3.85, 8.53, 29.1], [1.56, 7.72, 28.75], [3.81, 6.92, 28.41], [0.31, 6.54, 27.02], [3.7, 8.59, 26.68], [1.4, 7.79, 26.33], [2.47, 7.41, 24.95], [0.18, 6.6, 24.62], [3.59, 8.64, 24.26], [0.07, 8.27, 22.7], [2.35, 7.45, 22.63], [0.11, 6.64, 22.28]], "relaxed_positions_A": [[4.54, 0.0, 7.1], [2.27, 1.39, 7.83], [2.27, 4.32, 7.83], [4.54, 2.85, 8.45], [4.54, 0.0, 10.21], [2.27, 2.85, 10.21], [0.0, 2.85, 11.83], [2.27, 4.27, 12.66], [2.27, 1.42, 12.66], [0.0, 5.7, 13.48], [0.0, 2.85, 15.12], [2.27, 0.0, 15.12], [0.03, 0.02, 16.71], [2.32, 1.43, 17.62], [2.23, 4.22, 17.6], [-0.0, 2.81, 18.47], [0.4, 11.33, 19.85], [2.22, 2.81, 20.26], [4.54, 5.7, 7.1], [2.27, 7.08, 7.83], [2.27, 10.01, 7.83], [4.54, 8.55, 8.45], [4.54, 5.7, 10.21], [2.27, 8.55, 10.21], [0.0, 8.55, 11.83], [2.27, 9.97, 12.66], [2.27, 7.12, 12.66], [0.0, 11.39, 13.48], [0.0, 8.55, 15.12], [2.27, 5.7, 15.12], [4.53, 5.69, 16.73], [2.24, 7.12, 17.59], [2.32, 9.96, 17.54], [0.01, 8.51, 18.34], [4.03, 5.63, 19.86], [2.37, 8.78, 20.1], [0.59, 9.7, 33.26], [4.03, 0.32, 32.85], [1.76, 10.9, 33.0], [2.79, 10.54, 31.21], [0.52, 9.72, 30.86], [2.77, 8.92, 30.53], [0.44, 11.39, 29.14], [2.7, 10.58, 28.79], [0.4, 9.78, 28.45], [1.45, 9.41, 27.06], [0.29, 0.05, 26.71], [2.54, 10.64, 26.35], [3.6, 10.25, 24.96], [1.3, 9.45, 24.63], [0.17, 0.09, 24.25], [1.2, 11.11, 22.67], [3.46, 10.28, 22.65], [1.18, 9.47, 22.15], [1.72, 1.16, 33.26], [0.62, 3.16, 32.85], [2.9, 2.36, 33.0], [3.93, 1.99, 31.21], [1.66, 1.18, 30.86], [3.91, 0.37, 30.53], [1.58, 2.84, 29.14], [3.83, 2.04, 28.79], [1.54, 1.24, 28.45], [2.58, 0.86, 27.06], [1.42, 2.89, 26.72], [3.68, 2.09, 26.36], [0.2, 1.7, 24.96], [2.44, 0.89, 24.61], [1.31, 2.93, 24.29], [2.36, 2.56, 22.73], [0.08, 1.79, 22.64], [2.34, 0.93, 22.14], [2.86, 4.01, 33.26], [1.76, 6.01, 32.85], [4.04, 5.2, 33.0], [0.52, 4.84, 31.21], [2.8, 4.02, 30.86], [0.5, 3.22, 30.53], [2.72, 5.69, 29.14], [0.42, 4.88, 28.79], [2.67, 4.08, 28.45], [3.72, 3.71, 27.06], [2.56, 5.74, 26.73], [0.27, 4.94, 26.37], [1.34, 4.55, 24.97], [3.59, 3.75, 24.65], [2.45, 5.78, 24.3], [3.5, 5.41, 22.73], [1.23, 4.61, 22.67], [3.48, 3.79, 22.2], [4.0, 6.86, 33.26], [2.89, 8.86, 32.85], [0.63, 8.05, 33.0], [1.65, 7.69, 31.21], [3.93, 6.87, 30.86], [1.64, 6.07, 30.53], [3.85, 8.54, 29.14], [1.56, 7.73, 28.79], [3.81, 6.93, 28.45], [0.31, 6.56, 27.06], [3.7, 8.59, 26.72], [1.41, 7.79, 26.36], [2.47, 7.4, 24.97], [0.17, 6.59, 24.66], [3.59, 8.63, 24.29], [0.07, 8.26, 22.68], [2.35, 7.45, 22.66], [0.09, 6.62, 22.3]], "largest_force_eV_per_A": 0.041}, "run_times": ["structure search with the learned potential PET-MAD and D3 (108 atoms): 120 s on 16 vCPUs (AMD EPYC).", "r²SCAN+rVV10 relaxation of a slab in our DFT code, 5 runs (36 to 108 atoms): 35 to 336 s each on 16 vCPUs (AMD EPYC, Intel Xeon).", "r²SCAN+rVV10 single point of a slab in our DFT code, 5 runs (36 to 108 atoms): 60 to 525 s each on 16 vCPUs (AMD EPYC, Intel Xeon)."]}